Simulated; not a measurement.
{"formula": "PrCu3Mn4O12", "space_group": "Im-3", "property": "magnetic ground state among collinear orders", "method": {"name": "r²SCAN+U (U = 3 eV on Cu and 1.7 eV on Mn)", "program": "our DFT code", "known_error": "On oxides and halides with a U in our tests, it told rightly whether a magnet has a net moment or is an antiferromagnet in 158 of 184, missed measured ordered moments by 0.3 μB on average, and gave an order to 10 of 11 that really have none. Its competing phases and elements may have used one too. Put on one zero, their energies agreed within 0.13 meV per atom in nine of ten, but about one magnetic run in fifty ended in another state."}, "notes": ["The moments are spins alone, and a site's is that within a sphere whose radius is about 0.4 of its atom's shortest bond.", "The polarisation is averaged over about 0.1 eV.", "Pr is calculated as trivalent, with its 4f electrons held in the core, so their moment and levels are left out. Its PAW file is pslibrary's, regenerated with an added f projector that was set by agreement with VASP."], "caution": "Some of these results are doubtful; see the notes after them.", "structure": {"cell": {"a": 7.309}, "sites": [["Pr", "2a", 0, 0, 0], ["Cu", "6b", 0, 0.5, 0.5], ["Mn", "8c", 0.25, 0.25, 0.25], ["O", "24g", 0, 0.1812, 0.301]], "relaxed_in": "r²SCAN+U (U = 3 eV on Cu and 1.7 eV on Mn)", "starting_structure": "a calculated one from the Materials Project"}, "values": {"magnetic_order_without_4f_moments": "ferrimagnetic", "kind_of_order_is_decided_in_this_method": true, "net_moment_without_4f_moments_μB_per_formula_unit": 10.0, "magnetisation_without_4f_moments_T": 0.6, "site_moments_without_4f_moments_μB": {"Cu": -0.68, "Mn": 2.9, "O": -0.1}, "spin_polarisation_at_fermi_level_percent_without_4f_moments": 100, "whole_band_gap_of_the_insulating_spin_eV": 2.46, "list_of_orders": [{"order": "the ground state's order (spins opposed in all of the Cu–Mn pairs at 3.17 Å and none of the Mn–Mn pairs at 3.66 Å)", "energy_meV_per_magnetic_atom": -42}, {"order": "spins opposed in 2/3 of the Cu–Mn pairs at 3.17 Å and none of the Mn–Mn pairs at 3.66 Å", "energy_meV_per_magnetic_atom": -27}, {"order": "spins opposed in 1/3 of the Cu–Mn pairs at 3.17 Å and none of the Mn–Mn pairs at 3.66 Å", "energy_meV_per_magnetic_atom": -13.4}, {"order": "parallel spins", "energy_meV_per_magnetic_atom": 0}, {"order": "spins opposed in half of the Cu–Mn pairs at 3.17 Å and all of the Mn–Mn pairs at 3.66 Å", "energy_meV_per_magnetic_atom": 61}]}, "ground_state": {"method": "r²SCAN+U", "program": "our DFT code", "energy_above_hull_meV_per_atom": 0}, "notes_on_the_results": {"notes": ["By their coarse meshes of k-points, the list's energies can be several meV off.", "Spins are opposed in all of the Cu–Mn pairs at 3.16 Å and in none of the Cu–Cu pairs at 3.65 Å. The pairs that O bridges at over 140° are Mn–O–Mn at 3.65 Å (142°), all parallel.", "This is the lowest state found from 15 collinear starts. The list's distances and energies, per Cu or Mn atom, are from rougher runs with fewer k-points, on the structure relaxed from parallel spins. With the two compared states relaxed and with the full k-points, this state lies 44 meV per Cu or Mn atom below parallel spins. The list leaves out further states, from −7.5 up.", "The electrons with a U may settle in several states, and this is the lowest that a search found in this cell.", "It is a half-metal, with its gap in the minority spin.", "The crystal comes out as a metal with its U, which suits insulators: a U favours moments, and an order of charges or orbitals that would open a gap can be missed."]}}